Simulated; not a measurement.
{"title": "Li dissolved in PtAl₂", "series": ["Guests in PtAl₂, on the Al site", "Guests in PtAl₂, on the Pt site", "Li in intermetallic compounds, on a host atom's site"], "method": "Plane-wave PAW DFT in our DFT code, in a neutral periodic cell of the ideal crystal, of fixed size, at 0 K, with no zero-point energy or spin–orbit coupling. The learned potential PET-OMat-S 1.0 proposed starting structures, and gives none of the values. r²SCAN relaxed them with quicker settings: a 2×2×2 k-mesh, a smearing of 0.2 eV, coarser grids, larger cores for a host's late metals, and plane waves that fade out around 390 eV. r²SCAN's energies are single points at those structures, on a 6×6×6 mesh (interpolated from a coarser one) with that cutoff at 570 eV and a search for lower electronic and magnetic states, and are extrapolated from a smearing of 0.1 eV to none. PBEsol, RPBE and optB86b-vdW gave single points on the coarse mesh, with spin only where r²SCAN has moments and with those structures stretched to each one's own lattice, and take r²SCAN's correction for the mesh.", "definitions": "A solution energy is that of putting one guest atom in the crystal, and is positive where that costs energy. The guest comes from body-centred cubic Li. A removed host atom goes to a reservoir at either of two limits. Each is where the host meets that pure element (face-centred cubic Pt; face-centred cubic Al) or, if that comes first, where the other element's vacancies cost nothing. Each method has its own limits, which are named as in r²SCAN. These are outer bounds, which ignore antisites, the host's other compounds and any that the guest would form. A relaxation volume is by how much the defect would swell a free crystal, from the cell's pressure. The strain energy is roughly what that swelling would take off the solution energy, and hasn't been taken off. A route's highest saddle includes the making of any vacancy, and so is its activation energy in equilibrium, along its easiest direction. Routes and sites that aren't listed aren't compared, and may be lower.", "known_errors": "These solution energies haven't been checked against measurements. In compounds, activation energies were on average 51% off the measured ones, and 9 of 10 were too high. That misses our mark for the values. In tests, a final mesh 1.6 times as dense moved 9 solution energies by 0.03 eV on average (0.9% of their size, and 0.06 eV at most). Cells of twice the size moved 15 solution energies by 0.05 eV on average (1.4% of their size, and 0.19 eV at most). VASP in our DFT code's place moved 9 solution energies by 0.01 eV on average (0.3% of their size, and 0.03 eV at most).", "host": {"name": "PtAl₂", "structure": "fluorite", "space_group": "Fm-3m (225)", "r²SCAN lattice constants, Å": [5.906, 5.906, 5.906], "r²SCAN bulk modulus, GPa": 141, "supercell": "96 sites, at least 11.81 Å from their images", "formation energy, eV per atom": {"r²SCAN": -0.97, "PBEsol": -0.87, "RPBE": -0.88, "optB86b-vdW": -0.88}, "r²SCAN mean Bader charges, e": {"Pt": -4.03, "Al": 2.02}, "r²SCAN chemical potentials, in eV from the pure elements'": {"Pt-rich": {"Pt": 0.0, "Al": -1.45}, "Al-rich": {"Pt": -2.9, "Al": 0.0}}}, "sites": {"on the Pt site": {"solution energy, eV": {"against pure Pt": {"r²SCAN": 3.73, "PBEsol": 3.4, "RPBE": 3.39, "optB86b-vdW": 3.38}, "Pt-rich": {"r²SCAN": 3.73, "PBEsol": 3.4, "RPBE": 3.39, "optB86b-vdW": 3.38}, "Al-rich": {"r²SCAN": 0.83, "PBEsol": 0.8, "RPBE": 0.76, "optB86b-vdW": 0.73}}, "agreement": "r²SCAN, PBEsol, RPBE and optB86b-vdW put its value against pure Pt from 3.38 to 3.73 eV, a spread of 9% of r²SCAN's value.", "in r²SCAN": {"guest's nearest atoms' distances, Å": {"Al": [2.62, 2.62, 2.62, 2.62, 2.62, 2.62, 2.62, 2.62]}, "guest's Bader charge, e": 0.79, "guest's Bader volume, Å³": 3.2, "guest's moment, μB": 0.0, "relaxation volume, Å³": 2.5, "those distances in the perfect crystal, Å": {"Al": [2.56, 2.56, 2.56, 2.56, 2.56, 2.56, 2.56, 2.56]}, "guest's distance from the site, Å": 0.0, "largest move of a host atom, Å": 0.07, "strain energy of the fixed cell, eV": 0.0, "atoms around the guest (x y z from it, Å)": "Al 1.51 1.52 -1.51; Al 1.51 -1.52 -1.51; Al 1.51 1.51 1.51; Al -1.51 1.51 1.51; Al -1.51 -1.51 1.51; Al -1.52 -1.51 -1.51; Al -1.52 1.51 -1.51; Al 1.51 -1.51 1.52"}}, "on the Al site": {"solution energy, eV": {"against pure Al": {"r²SCAN": 0.89, "PBEsol": 0.89, "RPBE": 0.72, "optB86b-vdW": 0.77}, "Pt-rich": {"r²SCAN": -0.56, "PBEsol": -0.41, "RPBE": -0.6, "optB86b-vdW": -0.55}, "Al-rich": {"r²SCAN": 0.89, "PBEsol": 0.89, "RPBE": 0.72, "optB86b-vdW": 0.77}}, "agreement": "r²SCAN, PBEsol, RPBE and optB86b-vdW put its value against pure Al from 0.72 to 0.89 eV, a spread of 19% of r²SCAN's value.", "in r²SCAN": {"guest's nearest atoms' distances, Å": {"Pt": [2.61, 2.62, 2.62, 2.62], "Al": [2.94, 2.94, 2.94, 2.94, 2.94, 2.94]}, "guest's Bader charge, e": 0.86, "guest's Bader volume, Å³": 3.3, "guest's moment, μB": 0.0, "relaxation volume, Å³": -0.3, "those distances in the perfect crystal, Å": {"Pt": [2.56, 2.56, 2.56, 2.56], "Al": [2.95, 2.95, 2.95, 2.95, 2.95, 2.95]}, "guest's distance from the site, Å": 0.0, "largest move of a host atom, Å": 0.06, "strain energy of the fixed cell, eV": 0.0, "atoms around the guest (x y z from it, Å)": "Pt 1.51 1.51 1.51; Pt 1.51 -1.51 -1.51; Pt -1.51 -1.51 1.51; Pt -1.51 1.51 -1.51; Al 2.94 0.00 0.00; Al 0.00 0.00 2.94; Al 0.00 0.00 -2.94; Al 0.00 -2.94 0.00; Al 0.00 2.94 0.00; Al -2.94 0.00 0.00"}}}, "compared": {"Pt-rich": {"lowest of these sites": {"r²SCAN": "Al site", "PBEsol": "Al site", "RPBE": "Al site", "optB86b-vdW": "Al site"}, "each route's highest saddle over the guest on its lowest site, eV": {"by Al vacancies": {"r²SCAN": 2.0, "PBEsol": 2.12, "RPBE": 1.66, "optB86b-vdW": 1.9}}}, "Al-rich": {"lowest of these sites": {"r²SCAN": "Pt site", "PBEsol": "Pt site", "RPBE": "Al site", "optB86b-vdW": "Pt site"}, "each route's highest saddle over the guest on its lowest site, eV": {"by Al vacancies": {"r²SCAN": 3.52, "PBEsol": 3.51, "RPBE": 2.98, "optB86b-vdW": 3.27}}}}, "run_times": ["r²SCAN relaxation of the perfect supercell, in our DFT code (96 atoms): 54 s on 16 vCPUs (Intel Xeon).", "r²SCAN single points at the full cutoff, on the fine mesh with a search for lower electronic states, and on the coarse mesh, in our DFT code, 3 runs (96 atoms): 28 to 33 s each on one H100.", "single points in PBEsol, RPBE, optB86b-vdW, in our DFT code, 3 runs (96 atoms): 9 to 12 s each on one H100.", "relaxations of a reference crystal or molecule in each functional, in our DFT code, 8 runs (1 to 3 atoms): 6 to 21 s each on 8 vCPUs (AMD EPYC).", "a search for single sites' forms with the learned potential PET-OMat-S 1.0, which only proposes structures, 2 runs (96 atoms): 40 to 70 s each on 4 vCPUs (AMD EPYC, Intel Xeon).", "r²SCAN relaxations of one site, in our DFT code, 2 runs (96 atoms): 29 to 40 s each on 8 vCPUs (AMD EPYC 9755, Intel Xeon 6975P-C)."]}